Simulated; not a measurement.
{"formula": "Fe2O(CO3)2", "space_group": "P321", "property": "refractive index and optical absorption", "method": {"name": "r²SCAN+U by independent particles, moved to HSE06's gap, without excitons, local fields, phonons or spin–orbit coupling", "program": "dft", "known_error": "We have no test on magnets, and in our tests on 54 other crystals with direct gaps over 1.2 eV, it missed the refractive index measured below the gap by 3% on average."}, "notes": ["In a magnet one shift for all transitions is crude, and those within an ion's own shell, which colour many such crystals, are missing.", "The onsets share the error of HSE06's gap. In our tests on 44 magnetic insulators of 3d metals, HSE06 missed the measured gap, mostly an edge of absorption, by 0.7 eV on average, and was usually too wide.", "The remaining notes are on the crystal's structure and ground state.", "In our tests on oxides, the gap in r²SCAN with a U missed measured ones by 0.5 eV on average, and was about as often too wide as too narrow.", "r²SCAN+U can choose the wrong magnetic order, or give one to a crystal that really has none."], "values": {"refractive_index_at_long_wavelengths": 1.58, "electronic_permittivity": 2.51, "refractive_index_at_589_nm": 1.62, "refractive_index_at_589_nm_by_polarisation": {"across c": 1.6, "along c": 1.67}, "birefringence_at_long_wavelengths": 0.051, "birefringence_at_589_nm": 0.069, "abbe_number": 21, "onset_of_direct_absorption_at_1_per_μm_eV": 4.32, "onset_above_band_gap_eV": 0.01, "onset_of_direct_absorption_at_10_per_μm_eV": 4.54, "direct_absorption_at_589_nm_per_μm": 0, "efficiency_of_an_ideal_solar_cell_0.5_μm_thick_by_direct_absorption_percent": 0.0}, "structure": {"cell": {"a": 8.19, "c": 10.177}, "sites": [["Fe", "2c", 0, 0, 0.1734], ["Fe", "2d", "1/3", "2/3", 0.276], ["Fe", "2d", "1/3", "2/3", 0.6234], ["C", "6g", 0.0106, 0.3368, 0.7438], ["O", "1a", 0, 0, 0], ["O", "2d", "1/3", "2/3", 0.4499], ["O", "6g", 0.085, 0.4995, 0.6896], ["O", "6g", 0.1017, 0.2483, 0.7517], ["O", "6g", 0.1574, 0.42, 0.2097]], "relaxed_in": "r²SCAN+U (U = 2.5 eV on Fe)", "starting_structure": "a calculated one from the Materials Project"}, "ground_state": {"method": "r²SCAN+U", "program": "dft", "energy_above_hull_meV_per_atom": 72, "magnetic_order": "antiferromagnetic"}, "notes_on_the_results": {"notes": ["Every transition is moved up by 1.17 eV, which makes the least direct gap 4.31 eV, as in HSE06. That is also its band gap.", "The transition across r²SCAN+U's least direct gap, at Γ, is weak: its Kane energy 2|p|²/m is 0.02 eV, as a mean over polarisations (0.00 across c and 0.05 along c). Several states lie at each end, and the Kane energy is summed over those at one end. The first transition at that point whose mean Kane energy is 1 eV or more lies 1.13 eV higher.", "Some polarisation reaches 1 per μm at 4.31 eV, and at 4.41 eV all of them do, a spread of 0.10 eV. By axis, it is first reached at 4.41 eV across c and 4.31 eV along c.", "Up to 11 eV, the mean ε₂, smoothed by 0.1 eV, has peaks of 3.0 at 5.1 eV, 3.6 at 5.8 eV, 1.6 at 6.5 eV and 2.2 at 9.5 eV.", "The remaining notes are on the crystal's structure and ground state.", "The crystal's relaxation began in space group C2 with 33 atoms in the primitive cell, and ended within 0.03 Å of the higher symmetry of space group P321."]}, "run_times": {"this_property": ["HSE06 single point with band energies (33 atoms, 16 k-points, bands at 3 k-points, spin-polarised): 2.6 min on 16 vCPUs (AMD EPYC).", "r²SCAN+U single point with independent-particle optics (33 atoms, 72 k-points, 36-point k-mesh for the optics, 270 bands, k·p interpolation between the k-points, spin-polarised): 3.9 min on 16 vCPUs (AMD EPYC).", "r²SCAN+U single point with independent-particle optics (33 atoms, 72 k-points, 1 k-point for the optics, 87 empty bands, spin-polarised): 4.5 min on 16 vCPUs (AMD EPYC).", "Together these used 2.9 vCPU-hours."]}}